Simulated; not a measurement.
{"formula": "WPt14Cu", "space_group": "P4/mmm", "property": "optical response and colour of a metal", "method": {"name": "r²SCAN", "program": "dft", "known_error": "In our tests on 21 metals, its reflectance near 633 nm missed the measured one by 4 percentage points in the median, but by 19 to 28 in copper, TiN and AuAl₂, and in an earlier test by 38 in VN."}, "notes": ["The spectrum is that of independent particles, without local fields or spin–orbit coupling. The free electrons' damping isn't calculated, but taken as 0.1 eV. The transitions between bands are smeared by 0.1 eV, and their lifetimes, which would smooth peaks and dips, are left out.", "A reflectance is a flat surface's at normal incidence, and the colour is that of its mirror reflection in daylight. They and ε are means over polarisations. The film is free-standing and has that mean ε, and the sunlight is AM1.5G. The sphere is far smaller than the wavelength, and a value for a range is a mean over photon energy.", "The lowest plasmon is taken as the first energy at which ε₁ rises through zero with an ε₂ under 2, or under 5 if that zero is sharp."], "values": {"unscreened_plasma_energy_of_free_electrons_eV": 4.58, "least_unscreened_plasma_energy_over_polarisations_eV": 3.77, "polarisation_of_plasmon_and_onset": "across c", "lowest_plasmon_eV": null, "interband_onset_eV": null, "reflectance_percent": {"450 nm": 71, "550 nm": 74, "633 nm": 76, "650 nm": 77}, "permittivity_at_633_nm": {"ε1": -24, "ε2": 29}, "interband_ε2": {"0.5 eV": 161, "0.75 eV": 88, "1 eV": 74, "1.25 eV": 69, "1.5 eV": 53, "2 eV": 28, "3 eV": 13, "5 eV": 5.7}, "plasmonic_quality_−ε1/ε2_at_633_nm": 0.82, "colour_CIELAB": {"L*": 89, "a*": 0, "b*": 3, "C*": 3}, "sunlight_absorbed_by_an_opaque_piece_percent": 24, "daylight_through_a_10_nm_film_percent": 14, "width_of_hyperbolic_range_eV": 0.0, "absorption_of_a_small_sphere_in_water_um2_per_um3": {"400 to 700 nm": 10, "700 to 1350 nm": 2.1}, "mean_interband_ε2_from_800_to_2500_nm": 82}, "structure": {"cell": {"a": 5.542, "c": 7.855}, "sites": [["W", "1a", 0, 0, 0], ["Pt", "1b", 0, 0, 0.5], ["Pt", "1d", 0.5, 0.5, 0.5], ["Pt", "2e", 0, 0.5, 0.5], ["Pt", "2f", 0, 0.5, 0], ["Pt", "8r", 0.249, 0.249, 0.2414], ["Cu", "1c", 0.5, 0.5, 0]], "relaxed_in": "r²SCAN", "starting_structure": "a calculated one from the Alexandria database"}, "ground_state": {"method": "r²SCAN", "program": "dft", "energy_above_hull_meV_per_atom": 25, "magnetic_order": "none"}, "notes_on_the_results": {"notes": ["The free electrons' plasma energy is 4.58 eV (4.9 across c and 3.8 along c). The plasmon is given for light polarised across c, where the crystal conducts best. That polarisation's ε₁ first rises through zero at 6.52 eV, but with an ε₂ of 4.1 that is too damped to count as a plasmon. With such a loss a zero counts only if its width is under a fifth of its energy, and this one's width is more than that energy. That polarisation has no plasmon up to 24 eV.", "For light polarised across c, the ε₂ of the transitions between bands is already over 1 at 0.3 eV, the lowest energy that is looked at, so no onset is given.", "The absorption of a small sphere of it in water has no strong, clear peak between 0.5 and 5 eV, but rises to 94 μm² per μm³ by 5 eV. The sphere's plasmon needs ε₁ near −3.5 and a small ε₂.", "From 6.53 eV to 6.71 eV, ε₁ is negative for one polarisation and positive for another. But to count as hyperbolic it has to be larger in size than ε₂ in both, and no such range is 0.05 eV wide. Within that stretch it comes nearest at 6.64 eV, where ε is 0.11 + 4.2i across c and −0.10 + 4.0i along c."]}, "run_times": {"this_property": ["r²SCAN single point with independent-particle optics (16 atoms, 256 k-points, 295 bands, k·p interpolation between the k-points): 3.4 min on 4 vCPUs (AMD EPYC)."]}}